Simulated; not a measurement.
{"property": "binding energies and charge levels of a defect pair", "host": "wurtzite AlN", "formula": "AlN", "space_group": "P6_3mc", "defect": "C on a site of N next to S on a site of N", "symbol": "C_N–S_N", "method": "The defects' values and the gaps are calculated by DFT, and not measured. The main ones are the hybrid HSE06's, with PBE0's and r²SCAN's beside them where those were obtained. The program is the DFT code, a plane-wave PAW code, at 420 eV, with one mean-value k-point in each supercell. In every functional the cell is held at r²SCAN's lattice, and the host's sites and the distances between them are r²SCAN's. At each charge r²SCAN relaxed many starts in the small cell (sites, bonds made or broken, spins and random moves), and the best of those in the main cell. HSE06 then relaxed the best few at the charges that might be stable, with further starts where a carrier might settle on one atom. PBE0, whose gap is wider, relaxed HSE06's lowest states again. Charged cells have Kumagai and Oba's correction (Phys. Rev. B 89, 195205), by our own code, with the static permittivity. Band edges are the perfect crystal's in the same functional, a hybrid's from a coarse mesh plus r²SCAN's change to a fine one, and they aren't shifted to the measured gap. As a check of the size, r²SCAN's lowest structures were relaxed again in the large cell. There is no spin–orbit coupling, dispersion term or vibrational energy. Each run's spin is collinear and fixed. Open shells with no net spin were tried only on dangling bonds in a covalent crystal, or where some moments had turned over by themselves. Holes on separate anions were mostly tried only with parallel spins, so their net spin is undecided.", "known_error": "Against 60 measured levels of pairs, most of them in Si and none a deep one in an oxide, this method's HSE06 missed by 0.09 eV on average and by at most 0.42, so close levels or spins may be in the wrong order, and 14 of the 60 came out metastable or at or beyond a band's edge. Against 18 measured binding energies HSE06 missed by 0.21 eV on average and by at most 0.74, nearly always binding too strongly. Other functionals' values weren't checked against measurements. Levels in wide-gap oxides and nitrides are probably less sure, since they move with the share of exact exchange. The large cell moved about 95% of r²SCAN's levels and bindings by 0.09 eV or less, though it tends to move a layered host's further. Searching 61 defects again, with three times the random moves, found a lower state in HSE06 for 5 of them, by 0.2 to 0.5 eV, and at 7 of 183 stable charges.", "definitions": "The two parts are nearest neighbours of their kinds of site, and an interstitial lies beside its partner or on an atom beside it. A binding energy is the separate parts' energy less the pair's, so it's positive where they attract. At a fixed charge the parts share it in the cheapest way that their counted states allow, which may leave a hole (h⁺) or an electron (e⁻) to the crystal. At a given Fermi level each has its own stable charge, and electrons come and go at that level. A neutral defect is the lowest of its neutral state and its charged ones with their carriers given to the crystal, at the band's edge or self-trapped. Each charge has the lowest sites, shape and spin that were found for it, so a level may join states on unlike sites. Levels are thermodynamic. Stable charges, structures and unlabelled values are HSE06's. A level at or just beyond an edge is of a localised state, and may lie inside the real gap, above all where HSE06's is too narrow. Another functional's values are for the same charges, from its own valence band, and may lie outside its own gap. They're left out where no such state was obtained in it, or its lowest isn't counted. A state isn't counted if a carrier has over 30% of its weight spread on the far half of the atoms, so shallow, hydrogen-like levels are missing, and such a donor or acceptor shows as charged across the gap. Nor is one in which the host breaks down at an extreme charge, by joining its anions with more holes than the parts bring or by further atoms leaving their sites, though most that have a milder charge's shape do count, as do most pairs with v_O at +2. Such states weren't searched in full. A state's energy is its cell's less the perfect cell's, with its electrons exchanged at the valence band's top and no reservoir for its atoms. Its nearest atoms are in Å from its middle. An atom's moment is the spin in its share of the cell, which can be a neighbour's dangling bond's. A small v is a vacancy.", "notes_with_values_in_HSE06_unless_they_name_another_method": ["Some of these results are doubtful; see the notes after them."], "band_gap_eV": {"HSE06": 5.6, "PBE0": 6.32, "r2SCAN": 4.88}, "binding_energies": {"at_fixed_charge": [{"reaction": "C_N(+1) + S_N(+1) → C_N–S_N(+2)", "binding_eV": {"HSE06": -0.06, "PBE0": -0.05, "r2SCAN": -0.23, "r2SCAN_in_the_large_cell": -0.21}}, {"reaction": "C_N(0) + S_N(+1) → C_N–S_N(+1)", "binding_eV": {"HSE06": 0.25, "PBE0": 0.25, "r2SCAN": 0.23, "r2SCAN_in_the_large_cell": 0.24}}, {"reaction": "C_N(-1) + S_N(+1) → C_N–S_N(0)", "binding_eV": {"HSE06": 0.58, "PBE0": 0.58, "r2SCAN": 0.59, "r2SCAN_in_the_large_cell": 0.58}}], "by_fermi_level_in_HSE06": [{"fermi_level": "the valence band's top", "reaction": "C_N(+5) + S_N(+1) + 4 e⁻ → C_N–S_N(+2)", "binding_eV": {"HSE06": -0.96}}, {"fermi_level": "mid-gap", "reaction": "C_N(-1) + S_N(+1) → C_N–S_N(0)", "binding_eV": {"HSE06": 0.58}}, {"fermi_level": "the conduction band's bottom", "reaction": "C_N(-1) + S_N(0) → C_N–S_N(0) + e⁻", "binding_eV": {"HSE06": 0.28}}], "between_neutral_defects_in_HSE06": {"binding_eV": {"HSE06": 4.19}, "with_their_carriers_in_the_crystal": []}, "further_apart_in_r2SCAN": {"charge": 0, "about": "Some pairings beyond nearest neighbours, on the nearest pair's kinds of site, each relaxed once at its spin, with no search. A negative energy means that it's bound more strongly.", "pairings": [{"sites_apart_Å": 4.37, "energy_above_the_nearest_pair_eV": {"r2SCAN": 0.16}}, {"sites_apart_Å": 4.37, "energy_above_the_nearest_pair_eV": {"r2SCAN": 0.17}}]}}, "stable_charges_in_HSE06": [2, 1, 0], "charge_transition_levels": [{"transition": "(+2/+1)", "above_valence_band_eV": {"HSE06": 0.4, "PBE0": 0.77, "r2SCAN": -0.22, "r2SCAN_in_the_large_cell": -0.21}, "below_conduction_band_in_HSE06_eV": 5.2}, {"transition": "(+1/0)", "above_valence_band_eV": {"HSE06": 1.35, "PBE0": 1.72, "r2SCAN": 0.87, "r2SCAN_in_the_large_cell": 0.88}, "below_conduction_band_in_HSE06_eV": 4.25}], "levels_at_or_just_beyond_an_edge_in_HSE06": [{"transition": "(0/-1)", "above_valence_band_eV": {"HSE06": 5.7, "PBE0": 6.08, "r2SCAN": 5.06, "r2SCAN_in_the_large_cell": 5.04}, "below_conduction_band_in_HSE06_eV": -0.1, "below_conduction_band_in_PBE0_eV": 0.24}], "parts_alone": {"C_N": {"stable_charges_in_HSE06": [5, 4, 1, 0, -1], "charge_transition_levels": [{"transition": "(+5/+4)", "above_valence_band_eV": {"HSE06": 0.11, "PBE0": 0.48, "r2SCAN": -0.63, "r2SCAN_in_the_large_cell": -0.66}, "below_conduction_band_in_HSE06_eV": 5.49}, {"transition": "(+4/+1)", "above_valence_band_eV": {"HSE06": 0.26, "PBE0": 0.64, "r2SCAN": -0.43, "r2SCAN_in_the_large_cell": -0.46}, "below_conduction_band_in_HSE06_eV": 5.33}, {"transition": "(+1/0)", "above_valence_band_eV": {"HSE06": 0.71, "PBE0": 1.08, "r2SCAN": 0.24, "r2SCAN_in_the_large_cell": 0.24}, "below_conduction_band_in_HSE06_eV": 4.89}, {"transition": "(0/-1)", "above_valence_band_eV": {"HSE06": 1.69, "PBE0": 2.06, "r2SCAN": 1.22, "r2SCAN_in_the_large_cell": 1.22}, "below_conduction_band_in_HSE06_eV": 3.91}], "levels_of_metastable_charges_between": [{"transition": "(+4/+3)", "above_valence_band_eV": {"HSE06": 0.43, "PBE0": 0.81, "r2SCAN": -0.13, "r2SCAN_in_the_large_cell": -0.15}, "below_conduction_band_in_HSE06_eV": 5.16}, {"transition": "(+3/+2)", "above_valence_band_eV": {"HSE06": 0.47, "PBE0": 0.85, "r2SCAN": -0.67, "r2SCAN_in_the_large_cell": -0.75}, "below_conduction_band_in_HSE06_eV": 5.12}]}, "S_N": {"stable_charges_in_HSE06": [1, 0], "charge_transition_levels": [{"transition": "(+1/0)", "above_valence_band_eV": {"HSE06": 5.29, "PBE0": 5.67, "r2SCAN": 4.65, "r2SCAN_in_the_large_cell": 4.67}, "below_conduction_band_in_HSE06_eV": 0.3}], "levels_at_or_just_beyond_an_edge_in_HSE06": [{"transition": "(0/-1)", "above_valence_band_eV": {"HSE06": 5.71, "PBE0": 6.09, "r2SCAN": 5.27, "r2SCAN_in_the_large_cell": 5.22}, "below_conduction_band_in_HSE06_eV": -0.11, "below_conduction_band_in_PBE0_eV": 0.24}]}}, "states": [{"method": "HSE06", "charge": 6, "stable_for_fermi_levels_eV": null, "net_spin_μB": 0, "structure": "One S lies on a 4-fold site of N, with 4 Al at 2.14 to 2.28 Å. One C lies between the sites, with 2 N at 1.35 to 1.37 Å and 2 Al at 1.91 to 2.24 Å. A 4-fold site of N is empty, 3.06 Å from the S and 1.99 Å from the C. Those two atoms are 3.02 Å apart. Of the host's other atoms, these have drawn together: Al–N from 3.08 to 2.10 Å and Al–N from 3.08 to 2.13 Å. Of the host's other atoms, these have drawn apart: N–Al from 1.89 to 2.55 Å and Al–N from 1.90 to 3.18 Å.", "energy_eV": {"HSE06": -380.556}, "of_which_Kumagai_Oba_correction_eV": 6.826}, {"method": "HSE06", "charge": 5, "stable_for_fermi_levels_eV": null, "net_spin_μB": 1, "structure": "One C lies between the sites, with 1 N at 1.27 Å and 3 Al at 2.08 to 2.29 Å. One S lies on a 4-fold site of N, with 4 Al at 2.21 to 2.29 Å. A 4-fold site of N is empty, 1.08 Å from the C and 2.79 Å from the S. Those two atoms are 3.60 Å apart. Of the host's other atoms, these have drawn together: Al–N from 3.08 to 2.15 Å, Al–Al from 3.07 to 2.54 Å, Al–Al from 3.07 to 2.53 Å and Al–N from 3.08 to 1.98 Å. Of the host's other atoms, these have drawn apart: Al–N from 1.90 to 3.31 Å. Its largest moments, in μB, are 0.48 on C and 0.17 on N.", "energy_eV": {"HSE06": -381.377}, "of_which_Kumagai_Oba_correction_eV": 4.908}, {"method": "HSE06", "charge": 4, "stable_for_fermi_levels_eV": null, "net_spin_μB": 0, "structure": "One C lies 0.98 Å from a 4-fold site of N, with 1 N at 1.37 Å and 3 Al at 1.97 to 2.22 Å. One S lies 0.30 Å from a 4-fold site of N, with 4 Al at 2.21 to 2.34 Å. Those two atoms are 3.51 Å apart. Of the host's other atoms, these have drawn together: Al–N from 3.08 to 2.11 Å and Al–N from 3.08 to 2.20 Å. Of the host's other atoms, these have drawn apart: N–Al from 1.90 to 3.28 Å.", "energy_eV": {"HSE06": -381.676}, "of_which_Kumagai_Oba_correction_eV": 3.215}, {"method": "HSE06", "charge": 3, "stable_for_fermi_levels_eV": null, "net_spin_μB": 1, "structure": "One C lies 0.75 Å from a 4-fold site of N, with 1 S at 1.84 Å and 3 Al at 1.90 to 2.12 Å. One S lies 0.48 Å from a 4-fold site of N, with 1 C at 1.84 Å and 4 Al at 2.21 to 2.52 Å. Those two atoms are 1.84 Å apart. Of the host's other atoms, these have drawn together: Al–Al from 3.07 to 2.53 Å, Al–N from 3.08 to 2.19 Å, N–Al from 3.08 to 2.02 Å and Al–Al from 3.07 to 2.53 Å. Its largest moments, in μB, are 0.58 on C.", "energy_eV": {"HSE06": -381.927}, "of_which_Kumagai_Oba_correction_eV": 1.86}, {"method": "HSE06", "charge": 2, "stable_for_fermi_levels_eV": [0.0, 0.4], "net_spin_μB": 0, "structure": "One C lies 0.47 Å from a 4-fold site of N, with 3 Al at 1.93 to 1.99 Å and 1 S at 2.07 Å. One S lies 0.54 Å from a 4-fold site of N, with 1 C at 2.07 Å and 4 Al at 2.21 to 2.39 Å. Those two atoms are 2.07 Å apart. Of the host's other atoms, these have drawn together: Al–Al from 3.07 to 2.57 Å, N–Al from 3.08 to 2.09 Å and Al–Al from 3.07 to 2.57 Å.", "energy_eV": {"HSE06": -381.948}, "of_which_Kumagai_Oba_correction_eV": 0.896, "nearest_atoms": ["C 0.56 -0.32 -0.81", "S -0.56 0.32 0.81", "Al -1.00 0.58 -1.50", "Al 2.33 0.54 -0.55", "Al 0.70 -2.29 -0.55", "Al 1.08 -0.62 1.96", "Al -2.51 -0.57 1.84", "Al -0.77 2.47 1.84", "Al 0.73 -0.43 -3.34"], "next_state_found": {"method": "HSE06", "higher_by_eV": {"HSE06": 0.17}, "net_spin_μB": 2, "structure": "One C lies on a 4-fold site of N, with 4 Al at 1.97 to 2.10 Å. One S lies on a 4-fold site of N, with 4 Al at 2.22 to 2.30 Å. Those two atoms are 2.97 Å apart. Its largest moments, in μB, are 1.25 on C."}}, {"method": "HSE06", "charge": 1, "stable_for_fermi_levels_eV": [0.4, 1.35], "net_spin_μB": 1, "structure": "One C lies on a 4-fold site of N, with 4 Al at 1.93 to 2.03 Å. One S lies on a 4-fold site of N, with 4 Al at 2.21 to 2.30 Å. Those two atoms are 2.96 Å apart. Its largest moments, in μB, are 0.63 on C.", "energy_eV": {"HSE06": -381.544}, "of_which_Kumagai_Oba_correction_eV": 0.26, "nearest_atoms": ["C -0.79 -0.46 -1.17", "S 0.79 0.46 1.17", "Al 0.88 0.51 -1.13", "Al -2.35 0.51 -0.57", "Al -0.74 -2.30 -0.57", "Al -0.72 -0.42 -3.19", "Al -0.99 -0.58 1.97", "Al 2.59 -0.56 1.98", "Al 0.82 2.53 1.98"], "next_state_found": {"method": "HSE06", "higher_by_eV": {"HSE06": 0.05}, "net_spin_μB": 1, "structure": "One C lies on a 4-fold site of N, with 4 Al at 1.94 to 1.97 Å. One S lies on a 4-fold site of N, with 4 Al at 2.21 to 2.28 Å. Those two atoms are 3.09 Å apart. Its largest moments, in μB, are 0.63 on C."}}, {"method": "HSE06", "charge": 0, "stable_for_fermi_levels_eV": [1.35, 5.6], "net_spin_μB": 0, "structure": "One C lies on a 4-fold site of N, with 4 Al at 1.87 to 1.89 Å. One S lies on a 4-fold site of N, with 4 Al at 2.21 to 2.24 Å. Those two atoms are 3.22 Å apart.", "energy_eV": {"HSE06": -380.193}, "of_which_Kumagai_Oba_correction_eV": 0, "nearest_atoms": ["C -0.79 -0.46 1.33", "S 0.79 0.46 -1.33", "Al -1.02 -0.59 -0.53", "Al -2.34 0.47 1.87", "Al -0.77 -2.27 1.87", "Al 0.79 0.46 1.84", "Al 2.57 -0.58 -0.55", "Al 0.79 2.52 -0.54", "Al 0.79 0.46 -3.56"], "next_state_found": {"method": "HSE06", "higher_by_eV": {"HSE06": 0.05}, "net_spin_μB": 0, "structure": "One C lies on a 4-fold site of N, with 4 Al at 1.86 to 1.91 Å. One S lies on a 4-fold site of N, with 4 Al at 2.19 to 2.25 Å. Those two atoms are 3.19 Å apart."}}, {"method": "HSE06", "charge": -1, "stable_for_fermi_levels_eV": null, "net_spin_μB": 1, "structure": "One S lies on a 4-fold site of N, with 4 Al at 2.21 to 2.31 Å. One C lies on a 4-fold site of N, with 4 Al at 1.88 to 1.90 Å. Those two atoms are 3.21 Å apart. Its largest moments, in μB, are 0.28 on Al.", "energy_eV": {"HSE06": -374.497}, "of_which_Kumagai_Oba_correction_eV": 0.12}, {"method": "HSE06", "charge": -2, "stable_for_fermi_levels_eV": null, "net_spin_μB": 0, "structure": "One S lies on a 4-fold site of N, with 4 Al at 2.20 to 2.38 Å. One C lies on a 4-fold site of N, with 4 Al at 1.88 to 1.90 Å. Those two atoms are 3.19 Å apart. Of the host's other atoms, these have drawn together: Al–Al from 3.11 to 2.47 Å and Al–Al from 3.11 to 2.47 Å.", "energy_eV": {"HSE06": -368.42}, "of_which_Kumagai_Oba_correction_eV": 0.603}], "search": {"charges_tried": [-2, -1, 0, 1, 2, 3, 4, 5, 6], "r2SCAN_relaxations_in_the_small_cell": 553, "r2SCAN_relaxations_in_the_main_cell": 64, "HSE06_relaxations": 44}, "host_crystal": {"lattice": "relaxed in r²SCAN", "primitive_cell_Å": ["3.1066 0.0000 0.0000", "-1.5533 2.6904 0.0000", "0.0000 0.0000 4.9785"], "atoms_Å": ["Al 0.0000 1.7936 0.0010", "Al 1.5533 0.8968 2.4902", "N 0.0000 1.7936 1.9008", "N 1.5533 0.8968 4.3900"], "static_permittivity_in_r2SCAN_xx_yy_zz": [7.7, 7.7, 9.1], "supercells": {"small": {"atoms": 72, "nearest_image_Å": 9.6}, "main": {"atoms": 160, "nearest_image_Å": 12.4, "matrix": [[-4, 0, 0], [1, -2, 2], [2, 5, 0]], "k_point": [0.188, 0.145, 0.25]}, "large": {"atoms": 320, "nearest_image_Å": 15.9}}}, "notes_on_the_results": {"notes_with_values_in_HSE06_unless_they_name_another_method": ["C_N(+5) has a charge correction of 4.5 eV, so its energy is less sure.", "C_N(+5) fits a point charge poorly, so its correction may be off by 0.3 eV, by a rough estimate.", "C_N(+4) has a charge correction of 2.9 eV, so its energy is less sure.", "C_N(+4) fits a point charge poorly, so its correction may be off by 0.2 eV, by a rough estimate."]}, "run_times": ["search of many r²SCAN relaxations, four at a time, in the small cell, 13 runs (72 atoms): 371 to 1,268 s each on 16 vCPUs (AMD EPYC).", "r²SCAN relaxation, in the main cell, 68 runs: 26 to 164 s each on 8 vCPUs (AMD EPYC, Intel Xeon).", "HSE06 band edges, in the primitive cell (4 atoms): 8 s on 32 vCPUs (AMD EPYC).", "r²SCAN band edges, in the primitive cell, 2 runs (4 atoms): 6 to 10 s each on 32 vCPUs (AMD EPYC).", "HSE06 relaxation, in the main cell, 45 runs: 5 to 14 s each on one H100.", "r²SCAN relaxation, in the large cell: 29 s on 32 vCPUs (AMD EPYC).", "r²SCAN relaxation, in the large cell, 5 runs: 4 to 8 s each on one H100.", "PBE0 relaxation, in the main cell, 6 runs: 4 to 7 s each on one H100.", "PBE0 band edges, in the primitive cell (4 atoms): 9 s on 32 vCPUs (AMD EPYC)."]}